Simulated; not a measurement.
{"what": "The passage of one HF molecule from the gas through graphene with a divacancy whose 4 rim atoms are replaced by O.", "series": ["Gases through graphene with a divacancy whose 4 rim atoms are replaced by O (the gas changes)", "HF through openings in graphene (the opening changes)"], "method": "Plane-wave PAW DFT in VASP 6.6.1, with Gaussian smearing of 0.05 eV, and a correction of the energy for the cell's dipole. Structures, and every value that names no other method, are from r²SCAN+rVV10 on a shifted 2×2 k-mesh, at its own lattice constant. Structures, paths and vibrations are on quicker settings (450 eV, coarser grids and softer datasets), and the values under energies are single points at 500 eV. At each minimum and top the next lower total moment was tried too. So was the next higher, if the free guest and the empty sheet have that much, if moments were opposed, or if the gap for turning a spin was under 1.2 eV. Where a low-lying state had two or more unpaired electrons on separate atoms, one start with those opposed was tried as well. The values of HSE06+D3(BJ), rev-vdW-DF2, RPBE+D3(0) are single points at those structures, from r²SCAN+rVV10's lowest spin state and any of another total within 0.4 eV, and not their own minima or saddles. D3 is added by the library dftd3, with no three-body term. Each value under energies includes the change that r²SCAN+rVV10 gave on a shifted 4×4 k-mesh. The periodic cell is neutral, with one guest, and the sheet free-standing, with no substrate or field. Spin is collinear, with no spin–orbit coupling. Energies are static, with no zero-point or thermal terms, except where they say so.", "search": "The learned potential PET-MAD-S 1.6 proposed the structures. It relaxed the gas from 36 random places and turns within the sheet, each at a fixed height and within 2.1 Å of the defect's middle, and from ten above it. From 1 of the lowest of those in which the gas and the sheet stayed whole, it pulled the gas out to both sides, which gave 1 whole way through. r²SCAN+rVV10 followed the lowest from end to end, by our own optimiser: each image was relaxed across the path, with a spring to its proposed place, and the saddles of any highest humps were then converged with no spring. A saddle's order was tested only in the gas's own vibrations. Minima were relaxed in r²SCAN+rVV10 with every atom free and the cell fixed. No way was tried on which the gas comes out in pieces or changes atoms with the sheet, and reactions weren't searched for, so a lower route or minimum may exist.", "lab_check": "This kind missed four of its five marks against measurements, in r²SCAN+rVV10, one of them only for want of two rates. The barriers out of bilayer silica's cage for Ar, Kr and Xe are 1% under, 11% over and 22% over those that we infer from release temperatures on Ru (Zhong et al., Adv. Funct. Mater. 29, 1806583), so their rise from Ar to Xe is 57% too steep. Ten wells on graphene are 19% deeper in all than values scaled from graphite's, and neon's twice as deep. Three wells' heights are within 4%. Of twelve measured limits on rates through perfect sheets, ten are met, and for two we have no rate. We found no measured barrier for a known vacancy, boundary or hole, so those are unchecked.", "known_errors": "The search can miss a lower path or minimum. Eight random cases were searched again, harder and from another seed: seven gave the same within 2 meV, and one a top 16% higher. In cells 1.8 times as large, three cases on graphene and h-BN had tops and wells within 7%. The other functionals are at the main one's lattice constant, so part of their spread is strain. In graphene and h-BN, RPBE gains about 0.8 eV for each Å by which the sheet's bonds lengthen in all, which can be most of a low barrier, and rev-vdW-DF2 a third of that. On the chalcogenides that turns the relaxations' noise into up to 0.01 eV, or all of helium's well. ", "definitions": "Energies count from the free, relaxed gas and the empty sheet, unless they say otherwise. The path runs from above the sheet to below it. A height is that of the gas's centre of mass over the sheet's middle plane, as that lies about the opening. A well is a minimum in which the gas is whole, and none of its atoms lies within 1.2 times their covalent radii's sum of one of the sheet's. A minimum that fails that test counts as bonded, but for a noble gas's. The energy that is simply called the well's is that of the lowest before the path's first hump, or where the faces are alike, of any deeper one after its last, whose mirror image would come first. One within the opening is any between the first and last humps, and can lie outside the sheet. The contacts are the shortest, and the tightest for the atoms' covalent radii, and needn't be whole shells. An element's widening is the mean move, away from the gas and within the sheet's plane, of its atom that is nearest to the gas and any up to 0.3 Å further. A tilt is the angle of the line from its F to its H from the upward normal.", "empty_sheet": {"cell": "C66O4", "lattice_constant_A": 2.456, "faces_are_alike": true, "widest_straight_channel_radius_to_the_nuclei_A": 1.9, "buckling_A": 0.0, "cell_moment_muB": 0, "about": "It was relaxed from the lowest form that an earlier search, in our DFT code, had found from starts near the plain cut. One whose atoms have hopped to other sites could be lower.", "largest_move_as_the_opening_relaxed_A": 0.1}, "free_gas": {"bonds_A": ["F–H 0.928"], "moment_muB": 0}, "energies": {"top_over_the_free_gas_eV": {"r²SCAN+rVV10": 3.04, "HSE06+D3(BJ)": 3.22, "rev-vdW-DF2": 3.06, "RPBE+D3(0)": 3.3}, "well_over_the_free_gas_eV": {"r²SCAN+rVV10": -0.36, "HSE06+D3(BJ)": -0.28, "rev-vdW-DF2": -0.3, "RPBE+D3(0)": -0.28}, "top_over_the_well_eV": {"r²SCAN+rVV10": 3.4, "HSE06+D3(BJ)": 3.5, "rev-vdW-DF2": 3.37, "RPBE+D3(0)": 3.58}}, "agreement": {"top_over_the_free_gas": "The 4 functionals span 0.26 eV (9% of r²SCAN+rVV10's value), and agree on the sign.", "well_over_the_free_gas": "The 4 functionals span 0.080 eV (22% of r²SCAN+rVV10's value), and agree on the sign."}, "the_gas's_vibrations_per_cm": {"about": "Harmonic, with the sheet held still, and negative where imaginary. Those under about 100 are within the noise.", "free": [4121], "at_the_top": [438, 462, 682, 995, 3556], "along_the_path": -218}, "what_zero_point_energy_would_add_to_the_top_eV": 0.125, "rates": {"about": "Passages a second through one opening, from the gas at 1 bar, by harmonic transition-state theory with no tunnelling: the prefactor times exp(−top/kT). The prefactor has the ideal gas's free energy, and its vibrations and zero-point energy, free and at the top, with the sheet held still and soft or imaginary modes taken as at least 50 cm⁻¹. It counts one saddle, however many alike there are, and assumes that the opening is empty, so it's rough, by a factor of ten or more. A method whose rate would exceed that at which the gas arrives at the channel is left out.", "at_25_C": {"the_gas's_entropy_J_per_mol_K": 174, "log10_of_arrivals_per_s": 8.6, "log10_of_the_prefactor_per_s": 3.3, "log10_of_the_rate_per_s": {"r²SCAN+rVV10": -48.1, "HSE06+D3(BJ)": -51.2, "rev-vdW-DF2": -48.5, "RPBE+D3(0)": -52.5}, "spread_in_decades": 4.4}, "at_400_C": {"the_gas's_entropy_J_per_mol_K": 198, "log10_of_arrivals_per_s": 8.4, "log10_of_the_prefactor_per_s": 4.0, "log10_of_the_rate_per_s": {"r²SCAN+rVV10": -18.8, "HSE06+D3(BJ)": -20.1, "rev-vdW-DF2": -18.9, "RPBE+D3(0)": -20.7}, "spread_in_decades": 1.9}}, "well_before_the_top": {"height_A": 2.19, "from_the_axis_A": 0.26, "tilt_degrees": 164, "own_bonds_A": ["F–H 0.939"], "closest_contacts_A": ["H to O 2.05", "H to O 2.05"], "bader_charge_e": -0.02, "largest_move_of_a_sheet_atom_A": 0.03, "cell_moment_muB": 0}, "top_of_the_path": {"height_A": -0.04, "from_the_axis_A": 0.08, "tilt_degrees": 66, "own_bonds_A": ["F–H 0.948"], "closest_contacts_A": ["H to O 1.39"], "bader_charge_e": -0.05, "widening_A": {"O": 0.13}, "largest_move_of_a_sheet_atom_A": 0.81, "cell_moment_muB": 0, "energy_of_deforming_the_sheet_alone_eV": 1.59}, "path": {"about": "In r²SCAN+rVV10 on the quicker settings and the coarser mesh, with the smearing's entropy. Here energies count from the first image, in which the gas is already near the sheet, at about -0.11 eV from the free gas. The images include the saddles that were climbed. The others are only roughly relaxed, on springs, and can lie a few per cent over those. Of two humps that mirror each other only one was climbed.", "images_height_A": [3.54, 3.02, 2.5, 1.98, 1.53, 0.99, 0.48, -0.04, -0.54, -1.01, -1.51, -1.98, -2.5, -3.02, -3.53], "images_eV": [0.0, -0.1, -0.23, -0.25, 0.06, 1.07, 2.49, 3.08, 2.47, 1.05, 0.08, -0.25, -0.23, -0.1, 0.0], "images_tilt_degrees": [160, 165, 164, 158, 138, 115, 83, 66, 46, 32, 28, 20, 16, 17, 20], "saddles": [{"height_A": -0.04, "eV": 3.08}]}, "structures": {"about": "Cartesian positions in Å, from r²SCAN+rVV10, of the guest and then of 24 of the sheet's atoms about its way.", "cell": [[14.737, 0.0, 0.0], [-7.368, 12.762, 0.0], [0.0, 0.0, 14.0]], "empty": ["C -1.78 2.49 0.00", "O -0.58 1.81 0.00", "C -1.82 3.89 0.00", "C 1.82 -3.89 0.00", "O 0.58 -1.81 0.00", "C 1.78 -2.49 0.00", "O 1.86 0.40 0.00", "C 3.05 -0.30 0.00", "C 0.63 2.49 0.00", "C 1.84 1.79 0.00", "C -0.60 4.62 0.00", "C 0.63 3.90 0.00", "C 2.99 -1.72 0.00", "C 4.28 0.37 0.00", "C 3.07 2.50 0.00", "C -4.28 -0.37 0.00", "C -4.30 -1.79 0.00", "C -3.07 -2.50 0.00", "C -3.05 0.30 0.00", "O -1.86 -0.40 0.00", "C -2.99 1.72 0.00", "C -0.63 -3.90 0.00", "C -1.84 -1.79 0.00", "C -0.63 -2.49 0.00"], "well_before_the_top": ["F 0.21 -0.12 2.23", "H 0.44 -0.25 1.33", "C -1.78 2.49 -0.01", "O -0.58 1.81 -0.03", "C -1.82 3.89 0.00", "C 1.82 -3.89 0.00", "O 0.58 -1.81 0.00", "C 1.79 -2.49 0.00", "O 1.85 0.41 0.00", "C 3.05 -0.30 0.00", "C 0.63 2.49 -0.01", "C 1.84 1.79 0.00", "C -0.60 4.62 0.00", "C 0.63 3.91 0.00", "C 2.99 -1.72 0.00", "C 4.27 0.37 0.00", "C 3.07 2.50 0.00", "C -4.27 -0.37 0.00", "C -4.30 -1.79 0.00", "C -3.07 -2.50 0.00", "C -3.05 0.30 -0.01", "O -1.86 -0.41 -0.02", "C -2.98 1.72 -0.01", "C -0.63 -3.90 0.00", "C -1.84 -1.79 -0.01", "C -0.63 -2.49 0.00"], "top_of_the_path": ["F -0.13 0.02 -0.07", "H 0.74 -0.07 0.32", "C -1.80 2.52 0.25", "O -0.63 1.98 0.74", "C -1.83 3.91 0.16", "C 1.84 -3.91 -0.18", "O 0.64 -1.94 -0.66", "C 1.81 -2.53 -0.25", "O 1.99 0.42 0.69", "C 3.09 -0.32 0.23", "C 0.61 2.51 0.47", "C 1.84 1.81 0.46", "C -0.60 4.63 0.23", "C 0.63 3.92 0.29", "C 2.98 -1.73 -0.01", "C 4.30 0.36 0.19", "C 3.07 2.51 0.31", "C -4.31 -0.37 -0.17", "C -4.31 -1.79 -0.24", "C -3.07 -2.50 -0.31", "C -3.08 0.30 -0.27", "O -2.05 -0.44 -0.78", "C -2.97 1.71 0.00", "C -0.63 -3.91 -0.30", "C -1.86 -1.78 -0.49", "C -0.62 -2.49 -0.46"]}, "run_times": ["r²SCAN+rVV10 relaxations of the perfect sheet's unit in VASP, at eight lattice constants (2 atoms): 292 s on 8 vCPUs (AMD EPYC).", "r²SCAN+rVV10 relaxation in VASP, with any trials of other spin states, 5 runs (70 to 72 atoms): 1,298 to 3,535 s each on 16 vCPUs (AMD EPYC, Intel Xeon).", "r²SCAN+rVV10 relaxation in VASP, with any trials of other spin states (2 atoms): 159 s on 8 vCPUs (Intel Xeon).", "a search for resting places and paths, by the learned potential PET-MAD-S 1.6 (72 atoms): 470 s on 8 vCPUs (AMD EPYC).", "r²SCAN+rVV10 relaxation of one image across its path, in VASP, 15 runs (72 atoms): 317 to 1,435 s each on 16 vCPUs (AMD EPYC, Intel Xeon).", "r²SCAN+rVV10 search for a saddle in VASP, with the guest's vibrations and any trials of other spin states there (72 atoms): 5,908 s on 16 vCPUs (Intel Xeon).", "single points in VASP, with any trials of other spin states, by r²SCAN+rVV10, rev-vdW-DF2, RPBE+D3(0), 3 runs (70 to 72 atoms): 3,358 to 6,116 s each on 16 vCPUs (AMD EPYC).", "single points in VASP, with any trials of other spin states, by r²SCAN+rVV10, HSE06+D3(BJ), 3 runs (70 to 72 atoms): 2,382 to 3,707 s each on 32 vCPUs (AMD EPYC).", "single points in VASP, with any trials of other spin states, by r²SCAN+rVV10 (70 atoms): 3,326 s on 16 vCPUs (AMD EPYC).", "the guest's vibrations by finite differences, in r²SCAN+rVV10, in VASP (2 atoms): 469 s on 8 vCPUs (AMD EPYC).", "single points in VASP, with any trials of other spin states, by r²SCAN+rVV10, rev-vdW-DF2, RPBE+D3(0) (2 atoms): 163 s on 8 vCPUs (AMD EPYC).", "single points in VASP, with any trials of other spin states, by r²SCAN+rVV10, HSE06+D3(BJ) (2 atoms): 154 s on 8 vCPUs (AMD EPYC).", "single points in VASP, with any trials of other spin states, by r²SCAN+rVV10 (2 atoms): 62 s on 8 vCPUs (AMD EPYC)."]}